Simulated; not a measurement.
{"material": "6 layers of MoS₂, stacked as AbA CaC AbA CaC AbA BcB", "series": ["6 layers of MoS₂: the stacking changes"], "method": "Plane-wave PAW DFT in VASP, with static nuclei and a dipole correction, for a free-standing stack. It's relaxed in r²SCAN+rVV10 at 380 eV and 12×12 k-points, and again in each of rev-vdW-DF2, optB86b-vdW and LDA, on that method's own lattice. The lattice is the lone layer's. HSE06-D3(BJ) gives single points on the r²SCAN+rVV10 structures, at 350 eV and 6×6 k-points. Levels are generalised Kohn–Sham ones, on the mesh and the lines of symmetry, or for HSE06 on its mesh and at the main method's edges and valleys. Spin–orbit coupling is left out unless it's named, and starts with spin were tried in r²SCAN+rVV10. Each layer's type of structure is assumed, and it may never have been made in that form. The stacking is chosen, and keeps its threefold symmetry. It needn't be the lowest. The FFT grids are set by hand, so that compared runs share them, and VASP warns wherever one is under its accurate size.", "definitions": "A stacking's letters are its planes' sites from the bottom, with capitals for the anions and a space between layers. Two layers are parallel if the sites run the same way from the first plane of each to its second. The binding energy is against the layers alone on the same lattice, per area of one interface, and a spacing is between the facing planes of atoms. The potential's step is the electrostatic potential in the vacuum above less that below, and so is positive where the dipole points up. An electron's vacuum level is that much higher below than above. The polarisation is the dipole per area, which is ε₀ times the step. The moved electrons are those that cross the middle of a gap as the layers are put together.", "known_errors": ["Against measurements, r²SCAN+rVV10's mean absolute error, as a share of their mean, is 16% for the steps of BN's and four dichalcogenides' parallel stacks of 2 to 6 layers (chiefly Wang et al., arXiv:2108.07659, and Cao et al., arXiv:2407.20303; 14 values, mostly too low; 18% in changes between like cases, with 13 of 16 the right way; mark met); 0.3% for hexagonal layers' lattice constants, against their bulk crystals' (11 values, mostly too high; 2.2% in changes between like cases, with 53 of 53 the right way; mark met); 1.6% for the distances between layers' middles, against their bulk crystals' (13 values, mostly too high; 3.4% in changes between like cases, with 67 of 67 the right way; mark met). The marks are our own, and were set beforehand.", "r²SCAN+rVV10's steps are 10% off measured ones in bilayers and 20% in thicker stacks, for BN and dichalcogenides. It puts MoS₂'s above those of WS₂, MoSe₂ and WSe₂, where the one study of all four puts it lowest.", "The LDA has no long-range dispersion. Its binding energies in an early sample of bilayers differ from r²SCAN+rVV10's by 34% (144 cases, mostly below, and 50% at worst).", "Band edges and gaps weren't checked against measurements. These methods' gaps, HSE06's included, are usually under a free layer's quasiparticle gap."], "layers": [{"layer": "MoS₂", "structure": "trigonal prismatic (H)", "r²SCAN+rVV10": {"own_lattice_constant_A": 3.171, "strain_percent": 0.0, "size_of_its_own_step_V": 0.0}}], "each_layer_against_the_one_below": ["parallel", "parallel", "parallel", "parallel", "parallel"], "lattice_constant_A": {"r²SCAN+rVV10": 3.171, "rev-vdW-DF2": 3.163, "optB86b-vdW": 3.161, "LDA": 3.12}, "binding_energy_meV_per_A2": {"r²SCAN+rVV10": 22.17, "LDA": 12.55}, "spacings_from_the_bottom_A": {"r²SCAN+rVV10": [3.104, 3.094, 3.093, 3.095, 3.104], "rev-vdW-DF2": [3.017, 3.016, 3.015, 3.016, 3.016], "optB86b-vdW": [3.039, 3.036, 3.036, 3.036, 3.038], "LDA": [2.892, 2.896, 2.897, 2.896, 2.889]}, "potential's_step_mV": {"r²SCAN+rVV10": -56.0, "rev-vdW-DF2": -63.4, "optB86b-vdW": -59.4, "LDA": -83.3, "HSE06-D3(BJ)": -51.3}, "methods_agree_on_its_sign": "yes", "polarisation_pC_per_m": {"r²SCAN+rVV10": -0.496, "rev-vdW-DF2": -0.561, "optB86b-vdW": -0.526, "LDA": -0.738, "HSE06-D3(BJ)": -0.454}, "rise_of_the_mean_potential_at_the_atoms_from_each_layer_to_the_next_mV": {"r²SCAN+rVV10": [61.5, -53.8, 54.2, -55.6, -62.3], "rev-vdW-DF2": [70.4, -60.4, 60.6, -62.4, -71.6], "rev-vdW-DF2 with spin–orbit coupling": [70.4, -60.3, 60.5, -62.3, -71.5], "optB86b-vdW": [65.3, -56.5, 56.7, -58.4, -66.4], "LDA": [95.0, -79.2, 79.0, -81.4, -96.6], "HSE06": [55.9, -49.5, 49.9, -51.0, -56.7]}, "electrons_moved_up_across_each_gap_1e12_per_cm2": {"r²SCAN+rVV10": [-1.8, 1.79, -1.81, 1.78, 1.77]}, "gap_eV": {"r²SCAN+rVV10": 1.08, "rev-vdW-DF2": 0.919, "rev-vdW-DF2 with spin–orbit coupling": 0.889, "optB86b-vdW": 0.954, "LDA": 0.777, "HSE06": 1.489}, "valence_and_conduction_edges_against_the_vacuum_above_eV": {"r²SCAN+rVV10": [-5.578, -4.499], "rev-vdW-DF2": [-5.597, -4.678], "rev-vdW-DF2 with spin–orbit coupling": [-5.594, -4.704], "optB86b-vdW": [-5.567, -4.612], "LDA": [-5.511, -4.734], "HSE06": [-5.809, -4.32]}, "their_places": {"r²SCAN+rVV10": ["Γ, with 2%, 13%, 27%, 28%, 23% and 7% on the layers from the bottom", "K, with 0%, 50%, 0%, 50%, 0% and 0% on the layers from the bottom"], "rev-vdW-DF2 with spin–orbit coupling": ["Γ, with 2%, 12%, 25%, 28%, 25% and 8% on the layers from the bottom", "0.56 of the way from Γ to K, with 6%, 23%, 25%, 30%, 13% and 3% on the layers from the bottom"], "HSE06": ["Γ, with 3%, 13%, 28%, 29%, 22% and 6% on the layers from the bottom", "K, with 0%, 50%, 0%, 50%, 0% and 0% on the layers from the bottom"]}, "r²SCAN+rVV10_structure": {"cell_A": [[2.7463, -1.5856, 0.0], [2.7463, 1.5856, 0.0], [0.0, 0.0, 49.0]], "fractional_positions": {"S": "0.0000 0.0000 0.1511; 0.0000 0.0000 0.2147; 0.6667 0.6667 0.2781; 0.6667 0.6667 0.3417; 0.0000 0.0000 0.4048; 0.0000 0.0000 0.4684; 0.6667 0.6667 0.5316; 0.6667 0.6667 0.5952; 0.0000 0.0000 0.6583; 0.0000 0.0000 0.7219; 0.3333 0.3333 0.7853; 0.3333 0.3333 0.8489", "Mo": "0.3333 0.3333 0.1829; 0.0000 0.0000 0.3099; 0.3333 0.3333 0.4366; 0.0000 0.0000 0.5634; 0.3333 0.3333 0.6901; 0.6667 0.6667 0.8171"}}, "run_times": ["r²SCAN+rVV10 relaxation in VASP, 3 runs (3 atoms): 91 to 181 s each on 8 vCPUs (AMD EPYC).", "r²SCAN+rVV10 relaxation in VASP (18 atoms): 1,147 s on 16 vCPUs (AMD EPYC).", "r²SCAN+rVV10 single point and bands in VASP (18 atoms): 428 s on 32 vCPUs (AMD EPYC).", "rev-vdW-DF2 relaxation in VASP, 2 runs (3 atoms): 71 to 110 s each on 8 vCPUs (AMD EPYC).", "rev-vdW-DF2 relaxation in VASP (18 atoms): 536 s on 16 vCPUs (AMD EPYC).", "rev-vdW-DF2 single point and bands in VASP (18 atoms): 250 s on 32 vCPUs (AMD EPYC).", "rev-vdW-DF2 single point and bands with spin–orbit coupling in VASP (18 atoms): 1,706 s on 32 vCPUs (AMD EPYC).", "optB86b-vdW relaxation in VASP, 2 runs (3 atoms): 59 to 67 s each on 8 vCPUs (AMD EPYC).", "optB86b-vdW relaxation in VASP (18 atoms): 451 s on 16 vCPUs (AMD EPYC).", "optB86b-vdW single point and bands in VASP (18 atoms): 198 s on 32 vCPUs (AMD EPYC).", "LDA relaxation in VASP, 2 runs (3 atoms): 29 to 36 s each on 8 vCPUs (AMD EPYC, Intel Xeon).", "LDA relaxation in VASP (18 atoms): 720 s on 16 vCPUs (AMD EPYC).", "LDA single point and bands in VASP (18 atoms): 138 s on 32 vCPUs (AMD EPYC).", "r²SCAN+rVV10 single points with spin in VASP (18 atoms): 1,187 s on 16 vCPUs (AMD EPYC).", "r²SCAN+rVV10 single points of the layers, together and alone, in VASP (18 atoms): 825 s on 16 vCPUs (AMD EPYC).", "HSE06-D3(BJ) single point in VASP (18 atoms): 1,789 s on 32 vCPUs (AMD EPYC)."]}